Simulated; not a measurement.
{"material": "amorphous Ga₀.₆Sc₀.₄O₁.₅ on GaN", "family": "amorphous insulators on GaN and silicon carbide", "design": {"channel": "GaN", "host": "Ga", "guest": "Sc", "share": 0.4, "nitrogen": 0}, "what": "one periodic stack of amorphous Ga₀.₆Sc₀.₄O₁.₅ and GaN(0001), with two interfaces", "formula": "Ga150Sc20H18N120O84", "method": "Quenched from the melt with the learned potential PET-MAD, and partly relaxed in r²SCAN with the channel's inner planes held. The barriers use this stack's line-up, HSE06 edges for the channel, and dielectric-dependent PBE0 edges for the vibrating glass. The channel is two mirrored halves, whose backs are capped with hydrogen and face each other across a gap.", "check_against_measurements": {"summary": "Barriers for holes were compared with 18 photoemission values from three groups, mostly of simple oxides on GaN. A change of insulator within one group's values was 0.63 eV off, against 1.03 eV for predicting no change, but among the metal oxides alone it was hardly better than predicting no change. Barriers for electrons failed the same check (1.6 eV off, no better than no change), and oxynitrides, the interface's own dipole and the other properties are unchecked.", "properties": {"barrier for holes": {"bar": "missed, with an error in a change of 0.63 eV, where 0.5 was allowed and predicting no change gives 1.03", "least_change_taken_as_resolved": "0.65 eV"}}, "failed": {"barrier for electrons": "an error in a change of 1.63 eV, against a bar of 0.50 and 1.60 for predicting no change"}}, "known_limit": "Against 12 measured cases on GaN and SiC, ten of this method's conduction edges were within about 0.8 eV, as often high as low. MgO's was about 3 eV too low, and that of an oxide of Al and Ti 1.5 eV too high. So a change in the barrier for electrons between insulators was no better than predicting none.", "caveats": ["By our own rule, a cell is partly crystallised if its cations' strongest Bragg peak is over half a perfect crystal's. Glassy ones have 0.15 to 0.4 of it, and some lie between.", "The hybrid's gaps of these glasses can miss those of real films by about 2 eV either way. Silica's is 9.9 eV against a measured 8.9 (Afanas'ev and Stesmans, 2000), and MgO's barriers on GaN are 2.3 eV for holes and 0.1 for electrons, against a measured 1.2 and 2.8 (Supardan and colleagues, 2019)."], "against_photoemission": "This very pair wasn't compared. In the check's Ga₂O₃ on GaN, the insulator's conduction edge over the channel's valence edge is 0.38 eV below one group's measured value, and the barrier for holes is within 0.1 eV of one group's measured value. This design may miss by another amount.", "quench_ps": 14.1, "partly_crystallised": false, "strongest_bragg_peak_of_the_cations": 0.414, "barriers_ev": {"electrons": 1.181, "holes": 1.018}, "r2scan_gap_at_one_k_point_ev": 2.282, "largest_force_left_ev_angstrom": 0.065, "structure_from_learned_potential": {"lattice_angstrom": [[9.567, 5.524, 0.0], [-9.567, 5.524, 0.0], [0.0, 0.0, 46.267]], "sites_fractional": [["Ga", 0.0058, 0.5047, 0.6043], ["Ga", 0.1696, 0.8355, 0.6058], ["Ga", 0.0048, 0.003, 0.6037], ["Ga", 0.1703, 0.3365, 0.6043], ["Ga", 0.3468, 0.6738, 0.6097], ["Ga", 0.335, 0.1692, 0.6064], ["Ga", 0.4981, 0.4969, 0.608], ["Ga", 0.6742, 0.8437, 0.6037], ["Ga", 0.4999, 0.999, 0.6041], ["Ga", 0.6658, 0.3327, 0.6095], ["Ga", 0.8364, 0.6705, 0.6085], ["Ga", 0.8375, 0.1724, 0.605], ["N", 0.1774, 0.6714, 0.5936], ["N", 0.3329, 0.003, 0.592], ["N", 0.1711, 0.1706, 0.5916], ["N", 0.3377, 0.5055, 0.593], ["N", 0.5036, 0.8343, 0.5912], ["N", 0.5026, 0.3348, 0.593], ["N", 0.6679, 0.6682, 0.595], ["N", 0.8417, 0.0085, 0.5905], ["N", 0.6689, 0.1696, 0.593], ["N", 0.8335, 0.5013, 0.5942], ["N", 0.0003, 0.8325, 0.592], ["N", 0.004, 0.3382, 0.5915], ["Ga", 0.1695, 0.6678, 0.5508], ["Ga", 0.3328, 0.0006, 0.55], ["Ga", 0.1677, 0.1673, 0.5497], ["Ga", 0.3347, 0.5019, 0.5507], ["Ga", 0.4994, 0.8325, 0.5498], ["Ga", 0.5005, 0.3335, 0.5509], ["Ga", 0.6668, 0.6661, 0.5512], ["Ga", 0.8346, 0.0014, 0.5492], ["Ga", 0.6671, 0.1677, 0.5505], ["Ga", 0.8323, 0.4997, 0.5511], ["Ga", 0.9996, 0.8324, 0.5501], ["Ga", 0.0005, 0.3337, 0.5496], ["N", 0.0, 0.5, 0.5365], ["N", 0.1667, 0.8333, 0.5365], ["N", 0.0, 0.0, 0.5365], ["N", 0.1667, 0.3333, 0.5365], ["N", 0.3333, 0.6667, 0.5365], ["N", 0.3333, 0.1667, 0.5365], ["N", 0.5, 0.5, 0.5365], ["N", 0.6667, 0.8333, 0.5365], ["N", 0.5, 0.0, 0.5365], ["N", 0.6667, 0.3333, 0.5365], ["N", 0.8333, 0.6667, 0.5365], ["N", 0.8333, 0.1667, 0.5365], ["Ga", 0.0, 0.5, 0.4942], ["Ga", 0.1667, 0.8333, 0.4942], ["Ga", 0.0, 0.0, 0.4942], ["Ga", 0.1667, 0.3333, 0.4942], ["Ga", 0.3333, 0.6667, 0.4942], ["Ga", 0.3333, 0.1667, 0.4942], ["Ga", 0.5, 0.5, 0.4942], ["Ga", 0.6667, 0.8333, 0.4942], ["Ga", 0.5, 0.0, 0.4942], ["Ga", 0.6667, 0.3333, 0.4942], ["Ga", 0.8333, 0.6667, 0.4942], ["Ga", 0.8333, 0.1667, 0.4942], ["N", 0.1667, 0.6667, 0.4803], ["N", 0.3333, 1.0, 0.4803], ["N", 0.1667, 0.1667, 0.4803], ["N", 0.3333, 0.5, 0.4803], ["N", 0.5, 0.8333, 0.4803], ["N", 0.5, 0.3333, 0.4803], ["N", 0.6667, 0.6667, 0.4803], ["N", 0.8333, 1.0, 0.4803], ["N", 0.6667, 0.1667, 0.4803], ["N", 0.8333, 0.5, 0.4803], ["N", 0.0, 0.8333, 0.4803], ["N", 1.0, 0.3333, 0.4803], ["Ga", 0.1667, 0.6667, 0.438], ["Ga", 0.3333, 1.0, 0.438], ["Ga", 0.1667, 0.1667, 0.438], ["Ga", 0.3333, 0.5, 0.438], ["Ga", 0.5, 0.8333, 0.438], ["Ga", 0.5, 0.3333, 0.438], ["Ga", 0.6667, 0.6667, 0.438], ["Ga", 0.8333, 1.0, 0.438], ["Ga", 0.6667, 0.1667, 0.438], ["Ga", 0.8333, 0.5, 0.438], ["Ga", 0.0, 0.8333, 0.438], ["Ga", 1.0, 0.3333, 0.438], ["N", 0.0, 0.5, 0.4242], ["N", 0.1667, 0.8333, 0.4242], ["N", 0.0, 0.0, 0.4242], ["N", 0.1667, 0.3333, 0.4242], ["N", 0.3333, 0.6667, 0.4242], ["N", 0.3333, 0.1667, 0.4242], ["N", 0.5, 0.5, 0.4242], ["N", 0.6667, 0.8333, 0.4242], ["N", 0.5, 0.0, 0.4242], ["N", 0.6667, 0.3333, 0.4242], ["N", 0.8333, 0.6667, 0.4242], ["N", 0.8333, 0.1667, 0.4242], ["Ga", 0.0, 0.5, 0.3819], ["Ga", 0.1667, 0.8333, 0.3819], ["Ga", 0.0, 0.0, 0.3819], ["Ga", 0.1667, 0.3333, 0.3819], ["Ga", 0.3333, 0.6667, 0.3819], ["Ga", 0.3333, 0.1667, 0.3819], ["Ga", 0.5, 0.5, 0.3819], ["Ga", 0.6667, 0.8333, 0.3819], ["Ga", 0.5, 0.0, 0.3819], ["Ga", 0.6667, 0.3333, 0.3819], ["Ga", 0.8333, 0.6667, 0.3819], ["Ga", 0.8333, 0.1667, 0.3819], ["N", 0.1667, 0.6667, 0.3681], ["N", 0.3333, 1.0, 0.3681], ["N", 0.1667, 0.1667, 0.3681], ["N", 0.3333, 0.5, 0.3681], ["N", 0.5, 0.8333, 0.3681], ["N", 0.5, 0.3333, 0.3681], ["N", 0.6667, 0.6667, 0.3681], ["N", 0.8333, 1.0, 0.3681], ["N", 0.6667, 0.1667, 0.3681], ["N", 0.8333, 0.5, 0.3681], ["N", 0.0, 0.8333, 0.3681], ["N", 1.0, 0.3333, 0.3681], ["H", 0.3333, 1.0, 0.346], ["H", 0.1667, 0.1667, 0.346], ["H", 0.3333, 0.5, 0.346], ["H", 0.5, 0.8333, 0.346], ["H", 0.6667, 0.6667, 0.346], ["H", 0.6667, 0.1667, 0.346], ["H", 0.8333, 0.5, 0.346], ["H", 0.0, 0.8333, 0.346], ["H", 1.0, 0.3333, 0.346], ["Ga", 0.0024, 0.5004, 0.0007], ["Ga", 0.1674, 0.833, 0.0024], ["Ga", 0.0055, 0.0014, 0.0003], ["Ga", 0.1706, 0.3315, 0.9994], ["Ga", 0.3356, 0.6657, 0.0014], ["Ga", 0.3367, 0.1662, 0.9998], ["Ga", 0.502, 0.5001, 0.0], ["Ga", 0.6731, 0.8371, 0.9994], ["Ga", 0.5042, 0.0021, 0.9992], ["Ga", 0.6735, 0.3351, 0.0004], ["Ga", 0.8379, 0.6672, 1.0], ["Ga", 0.8353, 0.1668, 0.9982], ["N", 0.1693, 0.6667, 0.0147], ["N", 0.3373, 0.0005, 0.0138], ["N", 0.1716, 0.1664, 0.014], ["N", 0.3351, 0.4993, 0.0143], ["N", 0.5033, 0.835, 0.0133], ["N", 0.5039, 0.3326, 0.0135], ["N", 0.6698, 0.6679, 0.013], ["N", 0.8395, 0.0034, 0.0136], ["N", 0.6696, 0.1666, 0.0135], ["N", 0.8362, 0.5006, 0.0146], ["N", 0.0016, 0.8346, 0.0147], ["N", 0.0028, 0.3322, 0.0129], ["Ga", 0.1669, 0.6663, 0.0566], ["Ga", 0.3345, 0.0006, 0.0561], ["Ga", 0.1674, 0.1667, 0.0561], ["Ga", 0.3334, 0.4995, 0.0562], ["Ga", 0.5007, 0.8339, 0.0558], ["Ga", 0.5005, 0.3331, 0.0558], ["Ga", 0.6671, 0.667, 0.0556], ["Ga", 0.8343, 0.0008, 0.0557], ["Ga", 0.6673, 0.1666, 0.0558], ["Ga", 0.8337, 0.5002, 0.0563], ["Ga", 0.9997, 0.8336, 0.0565], ["Ga", 0.0002, 0.3327, 0.0555], ["N", 0.0, 0.5, 0.07], ["N", 0.1667, 0.8333, 0.07], ["N", 0.0, 0.0, 0.07], ["N", 0.1667, 0.3333, 0.07], ["N", 0.3333, 0.6667, 0.07], ["N", 0.3333, 0.1667, 0.07], ["N", 0.5, 0.5, 0.07], ["N", 0.6667, 0.8333, 0.07], ["N", 0.5, 0.0, 0.07], ["N", 0.6667, 0.3333, 0.07], ["N", 0.8333, 0.6667, 0.07], ["N", 0.8333, 0.1667, 0.07], ["Ga", 0.0, 0.5, 0.1123], ["Ga", 0.1667, 0.8333, 0.1123], ["Ga", 0.0, 0.0, 0.1123], ["Ga", 0.1667, 0.3333, 0.1123], ["Ga", 0.3333, 0.6667, 0.1123], ["Ga", 0.3333, 0.1667, 0.1123], ["Ga", 0.5, 0.5, 0.1123], ["Ga", 0.6667, 0.8333, 0.1123], ["Ga", 0.5, 0.0, 0.1123], ["Ga", 0.6667, 0.3333, 0.1123], ["Ga", 0.8333, 0.6667, 0.1123], ["Ga", 0.8333, 0.1667, 0.1123], ["N", 0.1667, 0.6667, 0.1261], ["N", 0.3333, 1.0, 0.1261], ["N", 0.1667, 0.1667, 0.1261], ["N", 0.3333, 0.5, 0.1261], ["N", 0.5, 0.8333, 0.1261], ["N", 0.5, 0.3333, 0.1261], ["N", 0.6667, 0.6667, 0.1261], ["N", 0.8333, 1.0, 0.1261], ["N", 0.6667, 0.1667, 0.1261], ["N", 0.8333, 0.5, 0.1261], ["N", 0.0, 0.8333, 0.1261], ["N", 1.0, 0.3333, 0.1261], ["Ga", 0.1667, 0.6667, 0.1684], ["Ga", 0.3333, 1.0, 0.1684], ["Ga", 0.1667, 0.1667, 0.1684], ["Ga", 0.3333, 0.5, 0.1684], ["Ga", 0.5, 0.8333, 0.1684], ["Ga", 0.5, 0.3333, 0.1684], ["Ga", 0.6667, 0.6667, 0.1684], ["Ga", 0.8333, 1.0, 0.1684], ["Ga", 0.6667, 0.1667, 0.1684], ["Ga", 0.8333, 0.5, 0.1684], ["Ga", 0.0, 0.8333, 0.1684], ["Ga", 1.0, 0.3333, 0.1684], ["N", 0.0, 0.5, 0.1822], ["N", 0.1667, 0.8333, 0.1822], ["N", 0.0, 0.0, 0.1822], ["N", 0.1667, 0.3333, 0.1822], ["N", 0.3333, 0.6667, 0.1822], ["N", 0.3333, 0.1667, 0.1822], ["N", 0.5, 0.5, 0.1822], ["N", 0.6667, 0.8333, 0.1822], ["N", 0.5, 0.0, 0.1822], ["N", 0.6667, 0.3333, 0.1822], ["N", 0.8333, 0.6667, 0.1822], ["N", 0.8333, 0.1667, 0.1822], ["Ga", 0.0, 0.5, 0.2245], ["Ga", 0.1667, 0.8333, 0.2245], ["Ga", 0.0, 0.0, 0.2245], ["Ga", 0.1667, 0.3333, 0.2245], ["Ga", 0.3333, 0.6667, 0.2245], ["Ga", 0.3333, 0.1667, 0.2245], ["Ga", 0.5, 0.5, 0.2245], ["Ga", 0.6667, 0.8333, 0.2245], ["Ga", 0.5, 0.0, 0.2245], ["Ga", 0.6667, 0.3333, 0.2245], ["Ga", 0.8333, 0.6667, 0.2245], ["Ga", 0.8333, 0.1667, 0.2245], ["N", 0.1667, 0.6667, 0.2384], ["N", 0.3333, 1.0, 0.2384], ["N", 0.1667, 0.1667, 0.2384], ["N", 0.3333, 0.5, 0.2384], ["N", 0.5, 0.8333, 0.2384], ["N", 0.5, 0.3333, 0.2384], ["N", 0.6667, 0.6667, 0.2384], ["N", 0.8333, 1.0, 0.2384], ["N", 0.6667, 0.1667, 0.2384], ["N", 0.8333, 0.5, 0.2384], ["N", 0.0, 0.8333, 0.2384], ["N", 1.0, 0.3333, 0.2384], ["H", 0.3333, 1.0, 0.2604], ["H", 0.1667, 0.1667, 0.2604], ["H", 0.3333, 0.5, 0.2604], ["H", 0.5, 0.8333, 0.2604], ["H", 0.6667, 0.6667, 0.2604], ["H", 0.6667, 0.1667, 0.2604], ["H", 0.8333, 0.5, 0.2604], ["H", 0.0, 0.8333, 0.2604], ["H", 1.0, 0.3333, 0.2604], ["Sc", 0.3456, 0.9224, 0.775], ["O", 0.0157, 0.3273, 0.6999], ["O", 0.6907, 0.3435, 0.9598], ["O", 0.5013, 0.0109, 0.9578], ["Ga", 0.8995, 0.4084, 0.8286], ["Ga", 0.9993, 0.8256, 0.9376], ["Ga", 0.2376, 0.6206, 0.7687], ["O", 0.6754, 0.5579, 0.6974], ["O", 0.0192, 0.4683, 0.8607], ["Ga", 0.6029, 0.1202, 0.8322], ["O", 0.9857, 0.3305, 0.8076], ["O", 0.4197, 0.01, 0.8164], ["O", 0.8743, 0.1989, 0.6454], ["O", 0.8606, 0.0422, 0.6982], ["O", 0.1564, 0.3012, 0.8572], ["Sc", 0.5949, 0.642, 0.8398], ["O", 0.3274, 0.4492, 0.6953], ["Ga", 0.2108, 0.9788, 0.8784], ["Ga", 0.5499, 0.8794, 0.6645], ["Ga", 0.7147, 0.9623, 0.8749], ["O", 0.9878, 0.0663, 0.8036], ["O", 0.1587, 0.7502, 0.7606], ["O", 0.8767, 0.563, 0.7472], ["O", 0.5736, 0.4652, 0.8665], ["O", 0.8771, 0.1133, 0.8618], ["O", 0.174, 0.1617, 0.6949], ["O", 0.3062, 0.6296, 0.8595], ["O", 0.0171, 0.0031, 0.9597], ["O", 0.4636, 0.9644, 0.6422], ["Ga", 0.1688, 0.664, 0.9425], ["O", 0.5589, 0.2136, 0.9117], ["O", 0.0953, 0.9966, 0.8511], ["O", 0.9992, 0.0016, 0.6438], ["O", 0.2128, 0.6633, 0.8089], ["Sc", 0.3902, 0.8111, 0.8394], ["O", 0.6186, 0.7572, 0.6849], ["O", 0.4166, 0.7844, 0.7642], ["O", 0.5219, 0.7591, 0.8194], ["O", 0.8375, 0.3486, 0.911], ["O", 0.4865, 0.4778, 0.9607], ["Ga", 0.0295, 0.1182, 0.8448], ["O", 0.769, 0.7176, 0.8167], ["O", 0.4508, 0.0983, 0.7536], ["O", 0.8559, 0.8447, 0.9187], ["O", 0.1671, 0.906, 0.8001], ["Sc", 0.4771, 0.1076, 0.6715], ["O", 0.9563, 0.8625, 0.6987], ["O", 0.3399, 0.1533, 0.9585], ["O", 0.7057, 0.5207, 0.9154], ["O", 0.1818, 0.9927, 0.917], ["Sc", 0.1821, 0.3683, 0.7296], ["O", 0.3345, 0.3221, 0.9123], ["O", 0.4079, 0.695, 0.6493], ["O", 0.5741, 0.606, 0.7743], ["Ga", 0.6974, 0.1921, 0.9349], ["O", 0.0194, 0.5092, 0.6449], ["O", 0.1145, 0.501, 0.7407], ["O", 0.0097, 0.1564, 0.916], ["O", 0.9074, 0.5627, 0.8092], ["O", 0.1647, 0.5049, 0.9131], ["Ga", 0.9558, 0.4894, 0.7226], ["O", 0.3123, 0.1579, 0.6468], ["Sc", 0.6762, 0.3689, 0.8835], ["Sc", 0.1483, 0.9821, 0.6699], ["O", 0.8125, 0.3754, 0.6959], ["Sc", 0.1601, 0.6451, 0.8826], ["Ga", 0.8686, 0.0366, 0.659], ["Ga", 0.5629, 0.7677, 0.7803], ["O", 0.869, 0.6709, 0.961], ["Ga", 0.294, 0.306, 0.6669], ["O", 0.2788, 0.1968, 0.8021], ["O", 0.7023, 0.9165, 0.6408], ["O", 0.6326, 0.3015, 0.6484], ["Ga", 0.4667, 0.5902, 0.674], ["Sc", 0.5078, 0.3365, 0.9382], ["O", 0.8947, 0.788, 0.7659], ["Sc", 0.004, 0.3175, 0.8936], ["Sc", 0.7889, 0.1829, 0.7068], ["O", 0.6908, 0.0013, 0.9133], ["O", 0.7781, 0.2308, 0.7474], ["O", 0.5122, 0.6618, 0.9184], ["Sc", 0.3648, 0.3358, 0.8655], ["O", 0.602, 0.3751, 0.7794], ["O", 0.2688, 0.4749, 0.7807], ["O", 0.3586, 0.1486, 0.8605], ["Ga", 0.0277, 0.3608, 0.6618], ["Ga", 0.8608, 0.5168, 0.9379], ["O", 0.0238, 0.6738, 0.9165], ["O", 0.3286, 0.6596, 0.9609], ["Sc", 0.2116, 0.4721, 0.8274], ["Ga", 0.855, 0.8768, 0.7946], ["Ga", 0.6677, 0.4035, 0.6836], ["O", 0.2998, 0.2873, 0.7492], ["O", 0.8475, 0.6662, 0.6495], ["Ga", 0.0091, 0.0464, 0.7183], ["O", 0.0194, 0.1723, 0.7493], ["Ga", 0.6278, 0.2314, 0.7677], ["Ga", 0.326, 0.9783, 0.941], ["O", 0.6817, 0.7792, 0.8729], ["O", 0.6814, 0.8661, 0.9605], ["Sc", 0.3403, 0.152, 0.7251], ["O", 0.0372, 0.6577, 0.7004], ["O", 0.14, 0.8229, 0.6453], ["O", 0.1677, 0.3382, 0.6445], ["O", 0.1925, 0.3219, 0.9603], ["Ga", 0.2683, 0.0546, 0.825], ["O", 0.6053, 0.0366, 0.6891], ["O", 0.4656, 0.4608, 0.6476], ["O", 0.7211, 0.3005, 0.8462], ["Ga", 0.8472, 0.0071, 0.9374], ["Ga", 0.144, 0.1332, 0.7735], ["Sc", 0.4165, 0.4103, 0.7846], ["O", 0.398, 0.461, 0.8285], ["Ga", 0.7778, 0.7304, 0.6837], ["Ga", 0.0764, 0.7147, 0.8005], ["O", 0.128, 0.006, 0.7436], ["Ga", 0.0083, 0.6566, 0.6624], ["O", 0.7373, 0.9325, 0.7776], ["O", 0.5731, 0.9782, 0.8569], ["Sc", 0.7588, 0.5812, 0.7795], ["Sc", 0.8642, 0.1616, 0.7813], ["Sc", 0.0147, 0.7708, 0.736], ["O", 0.1693, 0.8343, 0.962], ["Sc", 0.5128, 0.8324, 0.9352], ["Ga", 0.6875, 0.6864, 0.9082], ["O", 0.5022, 0.2639, 0.6995], ["O", 0.0098, 0.5191, 0.9612], ["O", 0.3211, 0.8196, 0.9196], ["O", 0.6871, 0.1544, 0.797], ["O", 0.2991, 0.9981, 0.695], ["O", 0.819, 0.1552, 0.9582], ["Ga", 0.1662, 0.1692, 0.9362], ["O", 0.2297, 0.8356, 0.8627], ["Sc", 0.3327, 0.493, 0.9352]]}, "structure_after_r2scan": {"lattice_angstrom": [[9.567, 5.524, 0.0], [-9.567, 5.524, 0.0], [0.0, 0.0, 46.267]], "sites_fractional": [["Ga", 0.0024, 0.5027, 0.6045], ["Ga", 0.1668, 0.8332, 0.6062], ["Ga", 0.0004, 0.0005, 0.6041], ["Ga", 0.1661, 0.3343, 0.6045], ["Ga", 0.3442, 0.6704, 0.6103], ["Ga", 0.3307, 0.1664, 0.6068], ["Ga", 0.493, 0.4934, 0.6081], ["Ga", 0.6695, 0.8411, 0.6039], ["Ga", 0.4956, 0.9955, 0.6046], ["Ga", 0.6607, 0.3289, 0.6095], ["Ga", 0.8325, 0.6682, 0.6086], ["Ga", 0.8331, 0.1699, 0.6051], ["N", 0.1744, 0.6691, 0.5938], ["N", 0.3296, 0.001, 0.5921], ["N", 0.1671, 0.1682, 0.5918], ["N", 0.3335, 0.5024, 0.593], ["N", 0.4996, 0.8316, 0.5912], ["N", 0.4984, 0.3319, 0.5931], ["N", 0.664, 0.6657, 0.5951], ["N", 0.8377, 0.0062, 0.5907], ["N", 0.6646, 0.1664, 0.5931], ["N", 0.8299, 0.4989, 0.5944], ["N", 0.9973, 0.8306, 0.5922], ["N", 1.0, 0.336, 0.5916], ["Ga", 0.1694, 0.6677, 0.551], ["Ga", 0.3324, 0.0005, 0.5502], ["Ga", 0.1674, 0.167, 0.5499], ["Ga", 0.3341, 0.5017, 0.5508], ["Ga", 0.4989, 0.8323, 0.5499], ["Ga", 0.4999, 0.3331, 0.551], ["Ga", 0.6662, 0.6658, 0.5513], ["Ga", 0.8342, 0.0013, 0.5493], ["Ga", 0.6663, 0.1672, 0.5507], ["Ga", 0.8318, 0.4995, 0.5512], ["Ga", 0.9994, 0.8324, 0.5503], ["Ga", 0.0001, 0.3336, 0.5497], ["N", 0.0, 0.5, 0.5365], ["N", 0.1667, 0.8333, 0.5365], ["N", 0.0, 0.0, 0.5365], ["N", 0.1667, 0.3333, 0.5365], ["N", 0.3333, 0.6667, 0.5365], ["N", 0.3333, 0.1667, 0.5365], ["N", 0.5, 0.5, 0.5365], ["N", 0.6667, 0.8333, 0.5365], ["N", 0.5, 0.0, 0.5365], ["N", 0.6667, 0.3333, 0.5365], ["N", 0.8333, 0.6667, 0.5365], ["N", 0.8333, 0.1667, 0.5365], ["Ga", 0.0, 0.5, 0.4942], ["Ga", 0.1667, 0.8333, 0.4942], ["Ga", 0.0, 0.0, 0.4942], ["Ga", 0.1667, 0.3333, 0.4942], ["Ga", 0.3333, 0.6667, 0.4942], ["Ga", 0.3333, 0.1667, 0.4942], ["Ga", 0.5, 0.5, 0.4942], ["Ga", 0.6667, 0.8333, 0.4942], ["Ga", 0.5, 0.0, 0.4942], ["Ga", 0.6667, 0.3333, 0.4942], ["Ga", 0.8333, 0.6667, 0.4942], ["Ga", 0.8333, 0.1667, 0.4942], ["N", 0.1667, 0.6667, 0.4803], ["N", 0.3333, 1.0, 0.4803], ["N", 0.1667, 0.1667, 0.4803], ["N", 0.3333, 0.5, 0.4803], ["N", 0.5, 0.8333, 0.4803], ["N", 0.5, 0.3333, 0.4803], ["N", 0.6667, 0.6667, 0.4803], ["N", 0.8333, 1.0, 0.4803], ["N", 0.6667, 0.1667, 0.4803], ["N", 0.8333, 0.5, 0.4803], ["N", 0.0, 0.8333, 0.4803], ["N", 1.0, 0.3333, 0.4803], ["Ga", 0.1667, 0.6667, 0.438], ["Ga", 0.3333, 1.0, 0.438], ["Ga", 0.1667, 0.1667, 0.438], ["Ga", 0.3333, 0.5, 0.438], ["Ga", 0.5, 0.8333, 0.438], ["Ga", 0.5, 0.3333, 0.438], ["Ga", 0.6667, 0.6667, 0.438], ["Ga", 0.8333, 1.0, 0.438], ["Ga", 0.6667, 0.1667, 0.438], ["Ga", 0.8333, 0.5, 0.438], ["Ga", 0.0, 0.8333, 0.438], ["Ga", 1.0, 0.3333, 0.438], ["N", 0.0, 0.5, 0.4242], ["N", 0.1667, 0.8333, 0.4242], ["N", 0.0, 0.0, 0.4242], ["N", 0.1667, 0.3333, 0.4242], ["N", 0.3333, 0.6667, 0.4242], ["N", 0.3333, 0.1667, 0.4242], ["N", 0.5, 0.5, 0.4242], ["N", 0.6667, 0.8333, 0.4242], ["N", 0.5, 0.0, 0.4242], ["N", 0.6667, 0.3333, 0.4242], ["N", 0.8333, 0.6667, 0.4242], ["N", 0.8333, 0.1667, 0.4242], ["Ga", 0.0, 0.5, 0.3819], ["Ga", 0.1667, 0.8333, 0.3819], ["Ga", 0.0, 0.0, 0.3819], ["Ga", 0.1667, 0.3333, 0.3819], ["Ga", 0.3333, 0.6667, 0.3819], ["Ga", 0.3333, 0.1667, 0.3819], ["Ga", 0.5, 0.5, 0.3819], ["Ga", 0.6667, 0.8333, 0.3819], ["Ga", 0.5, 0.0, 0.3819], ["Ga", 0.6667, 0.3333, 0.3819], ["Ga", 0.8333, 0.6667, 0.3819], ["Ga", 0.8333, 0.1667, 0.3819], ["N", 0.1667, 0.6667, 0.3681], ["N", 0.3333, 1.0, 0.3681], ["N", 0.1667, 0.1667, 0.3681], ["N", 0.3333, 0.5, 0.3681], ["N", 0.5, 0.8333, 0.3681], ["N", 0.5, 0.3333, 0.3681], ["N", 0.6667, 0.6667, 0.3681], ["N", 0.8333, 1.0, 0.3681], ["N", 0.6667, 0.1667, 0.3681], ["N", 0.8333, 0.5, 0.3681], ["N", 0.0, 0.8333, 0.3681], ["N", 1.0, 0.3333, 0.3681], ["H", 0.3333, 1.0, 0.346], ["H", 0.1667, 0.1667, 0.346], ["H", 0.3333, 0.5, 0.346], ["H", 0.5, 0.8333, 0.346], ["H", 0.6667, 0.6667, 0.346], ["H", 0.6667, 0.1667, 0.346], ["H", 0.8333, 0.5, 0.346], ["H", 0.0, 0.8333, 0.346], ["H", 1.0, 0.3333, 0.346], ["Ga", 0.9992, 0.4993, 0.0006], ["Ga", 0.1646, 0.8319, 0.0025], ["Ga", 0.0023, 0.0005, 0.0003], ["Ga", 0.1673, 0.3302, 0.9995], ["Ga", 0.332, 0.6643, 0.0013], ["Ga", 0.3336, 0.1645, 0.9997], ["Ga", 0.4985, 0.4988, 0.9999], ["Ga", 0.6695, 0.8358, 0.9995], ["Ga", 0.5012, 0.0013, 0.9991], ["Ga", 0.6699, 0.3346, 0.0005], ["Ga", 0.8353, 0.6664, 0.0001], ["Ga", 0.8316, 0.1656, 0.9982], ["N", 0.1664, 0.6657, 0.0147], ["N", 0.3347, 0.9994, 0.0139], ["N", 0.169, 0.1653, 0.014], ["N", 0.3322, 0.4983, 0.0142], ["N", 0.5001, 0.8339, 0.0133], ["N", 0.5006, 0.3315, 0.0135], ["N", 0.6669, 0.6666, 0.013], ["N", 0.8364, 0.0025, 0.0135], ["N", 0.6667, 0.166, 0.0135], ["N", 0.8335, 0.4998, 0.0146], ["N", 0.9992, 0.834, 0.0147], ["N", 0.9997, 0.3311, 0.0128], ["Ga", 0.1666, 0.6662, 0.0565], ["Ga", 0.3343, 0.0005, 0.0561], ["Ga", 0.1671, 0.1665, 0.056], ["Ga", 0.333, 0.4994, 0.0561], ["Ga", 0.5002, 0.8338, 0.0557], ["Ga", 0.5001, 0.333, 0.0558], ["Ga", 0.6667, 0.6668, 0.0555], ["Ga", 0.8339, 0.0008, 0.0557], ["Ga", 0.6669, 0.1665, 0.0557], ["Ga", 0.8333, 0.5001, 0.0563], ["Ga", 0.9994, 0.8336, 0.0565], ["Ga", 0.9998, 0.3325, 0.0554], ["N", 0.0, 0.5, 0.07], ["N", 0.1667, 0.8333, 0.07], ["N", 0.0, 0.0, 0.07], ["N", 0.1667, 0.3333, 0.07], ["N", 0.3333, 0.6667, 0.07], ["N", 0.3333, 0.1667, 0.07], ["N", 0.5, 0.5, 0.07], ["N", 0.6667, 0.8333, 0.07], ["N", 0.5, 0.0, 0.07], ["N", 0.6667, 0.3333, 0.07], ["N", 0.8333, 0.6667, 0.07], ["N", 0.8333, 0.1667, 0.07], ["Ga", 0.0, 0.5, 0.1123], ["Ga", 0.1667, 0.8333, 0.1123], ["Ga", 0.0, 0.0, 0.1123], ["Ga", 0.1667, 0.3333, 0.1123], ["Ga", 0.3333, 0.6667, 0.1123], ["Ga", 0.3333, 0.1667, 0.1123], ["Ga", 0.5, 0.5, 0.1123], ["Ga", 0.6667, 0.8333, 0.1123], ["Ga", 0.5, 0.0, 0.1123], ["Ga", 0.6667, 0.3333, 0.1123], ["Ga", 0.8333, 0.6667, 0.1123], ["Ga", 0.8333, 0.1667, 0.1123], ["N", 0.1667, 0.6667, 0.1261], ["N", 0.3333, 1.0, 0.1261], ["N", 0.1667, 0.1667, 0.1261], ["N", 0.3333, 0.5, 0.1261], ["N", 0.5, 0.8333, 0.1261], ["N", 0.5, 0.3333, 0.1261], ["N", 0.6667, 0.6667, 0.1261], ["N", 0.8333, 1.0, 0.1261], ["N", 0.6667, 0.1667, 0.1261], ["N", 0.8333, 0.5, 0.1261], ["N", 0.0, 0.8333, 0.1261], ["N", 1.0, 0.3333, 0.1261], ["Ga", 0.1667, 0.6667, 0.1684], ["Ga", 0.3333, 1.0, 0.1684], ["Ga", 0.1667, 0.1667, 0.1684], ["Ga", 0.3333, 0.5, 0.1684], ["Ga", 0.5, 0.8333, 0.1684], ["Ga", 0.5, 0.3333, 0.1684], ["Ga", 0.6667, 0.6667, 0.1684], ["Ga", 0.8333, 1.0, 0.1684], ["Ga", 0.6667, 0.1667, 0.1684], ["Ga", 0.8333, 0.5, 0.1684], ["Ga", 0.0, 0.8333, 0.1684], ["Ga", 1.0, 0.3333, 0.1684], ["N", 0.0, 0.5, 0.1822], ["N", 0.1667, 0.8333, 0.1822], ["N", 0.0, 0.0, 0.1822], ["N", 0.1667, 0.3333, 0.1822], ["N", 0.3333, 0.6667, 0.1822], ["N", 0.3333, 0.1667, 0.1822], ["N", 0.5, 0.5, 0.1822], ["N", 0.6667, 0.8333, 0.1822], ["N", 0.5, 0.0, 0.1822], ["N", 0.6667, 0.3333, 0.1822], ["N", 0.8333, 0.6667, 0.1822], ["N", 0.8333, 0.1667, 0.1822], ["Ga", 0.0, 0.5, 0.2245], ["Ga", 0.1667, 0.8333, 0.2245], ["Ga", 0.0, 0.0, 0.2245], ["Ga", 0.1667, 0.3333, 0.2245], ["Ga", 0.3333, 0.6667, 0.2245], ["Ga", 0.3333, 0.1667, 0.2245], ["Ga", 0.5, 0.5, 0.2245], ["Ga", 0.6667, 0.8333, 0.2245], ["Ga", 0.5, 0.0, 0.2245], ["Ga", 0.6667, 0.3333, 0.2245], ["Ga", 0.8333, 0.6667, 0.2245], ["Ga", 0.8333, 0.1667, 0.2245], ["N", 0.1667, 0.6667, 0.2384], ["N", 0.3333, 1.0, 0.2384], ["N", 0.1667, 0.1667, 0.2384], ["N", 0.3333, 0.5, 0.2384], ["N", 0.5, 0.8333, 0.2384], ["N", 0.5, 0.3333, 0.2384], ["N", 0.6667, 0.6667, 0.2384], ["N", 0.8333, 1.0, 0.2384], ["N", 0.6667, 0.1667, 0.2384], ["N", 0.8333, 0.5, 0.2384], ["N", 0.0, 0.8333, 0.2384], ["N", 1.0, 0.3333, 0.2384], ["H", 0.3333, 1.0, 0.2604], ["H", 0.1667, 0.1667, 0.2604], ["H", 0.3333, 0.5, 0.2604], ["H", 0.5, 0.8333, 0.2604], ["H", 0.6667, 0.6667, 0.2604], ["H", 0.6667, 0.1667, 0.2604], ["H", 0.8333, 0.5, 0.2604], ["H", 0.0, 0.8333, 0.2604], ["H", 1.0, 0.3333, 0.2604], ["Sc", 0.3273, 0.9142, 0.7752], ["O", 0.0031, 0.3212, 0.6998], ["O", 0.6821, 0.3425, 0.96], ["O", 0.4954, 0.0095, 0.9579], ["Ga", 0.8821, 0.398, 0.8283], ["Ga", 0.9905, 0.8239, 0.9375], ["Ga", 0.2205, 0.613, 0.7687], ["O", 0.6437, 0.5478, 0.693], ["O", 0.9993, 0.4595, 0.8609], ["Ga", 0.5853, 0.112, 0.8323], ["O", 0.9701, 0.3207, 0.808], ["O", 0.403, 0.0006, 0.8163], ["O", 0.8649, 0.195, 0.6456], ["O", 0.8488, 0.0378, 0.6982], ["O", 0.1397, 0.2945, 0.8575], ["Sc", 0.5759, 0.6311, 0.8404], ["O", 0.3184, 0.4409, 0.6957], ["Ga", 0.1937, 0.9703, 0.8784], ["Ga", 0.5385, 0.8692, 0.6648], ["Ga", 0.6988, 0.9542, 0.8745], ["O", 0.9705, 0.0581, 0.8039], ["O", 0.1403, 0.7406, 0.7609], ["O", 0.8569, 0.558, 0.7461], ["O", 0.5546, 0.454, 0.8675], ["O", 0.8603, 0.1064, 0.8617], ["O", 0.1604, 0.1541, 0.695], ["O", 0.2875, 0.6204, 0.8594], ["O", 0.0097, 0.0006, 0.9597], ["O", 0.4513, 0.9544, 0.6424], ["Ga", 0.1606, 0.6622, 0.9422], ["O", 0.5473, 0.209, 0.9121], ["O", 0.0792, 0.9919, 0.8516], ["O", 0.9881, 0.9961, 0.644], ["O", 0.1953, 0.654, 0.8089], ["Sc", 0.3727, 0.8022, 0.8394], ["O", 0.6119, 0.7565, 0.6857], ["O", 0.3994, 0.7771, 0.7647], ["O", 0.5001, 0.7445, 0.8196], ["O", 0.8261, 0.3448, 0.9116], ["O", 0.4758, 0.4732, 0.9609], ["Ga", 0.0125, 0.1125, 0.8446], ["O", 0.7496, 0.707, 0.817], ["O", 0.4334, 0.0916, 0.7542], ["O", 0.8452, 0.8403, 0.9189], ["O", 0.1494, 0.8952, 0.8008], ["Sc", 0.4617, 0.0967, 0.6717], ["O", 0.9418, 0.8551, 0.6991], ["O", 0.3349, 0.15, 0.9587], ["O", 0.6965, 0.518, 0.9153], ["O", 0.1699, 0.9876, 0.9172], ["Sc", 0.1676, 0.3623, 0.7295], ["O", 0.3198, 0.315, 0.9124], ["O", 0.4051, 0.6852, 0.6494], ["O", 0.5579, 0.5992, 0.7737], ["Ga", 0.6862, 0.1906, 0.9358], ["O", 0.0122, 0.5053, 0.6452], ["O", 0.0958, 0.4923, 0.7411], ["O", 0.9966, 0.1529, 0.9163], ["O", 0.89, 0.5523, 0.8088], ["O", 0.1521, 0.501, 0.9131], ["Ga", 0.9411, 0.4856, 0.7227], ["O", 0.3006, 0.1491, 0.6471], ["Sc", 0.6641, 0.3639, 0.8837], ["Sc", 0.1349, 0.9752, 0.6702], ["O", 0.7977, 0.3712, 0.6962], ["Sc", 0.1408, 0.6364, 0.8822], ["Ga", 0.8577, 0.0321, 0.6591], ["Ga", 0.5447, 0.7588, 0.7807], ["O", 0.8621, 0.6695, 0.9611], ["Ga", 0.2821, 0.2991, 0.667], ["O", 0.2611, 0.1879, 0.8023], ["O", 0.6926, 0.9126, 0.6408], ["O", 0.6202, 0.292, 0.6482], ["Ga", 0.4701, 0.579, 0.6758], ["Sc", 0.4958, 0.3332, 0.9379], ["O", 0.8796, 0.7817, 0.7667], ["Sc", 0.9905, 0.3125, 0.8935], ["Sc", 0.7753, 0.1769, 0.7064], ["O", 0.6789, 0.9934, 0.9131], ["O", 0.7606, 0.2212, 0.7472], ["O", 0.5015, 0.6565, 0.9186], ["Sc", 0.3472, 0.3243, 0.8653], ["O", 0.5848, 0.3679, 0.7792], ["O", 0.253, 0.4678, 0.7804], ["O", 0.3432, 0.138, 0.8605], ["Ga", 0.0187, 0.3557, 0.6619], ["Ga", 0.8521, 0.5145, 0.938], ["O", 0.0141, 0.6704, 0.9165], ["O", 0.3198, 0.6554, 0.9609], ["Sc", 0.197, 0.465, 0.8271], ["Ga", 0.8371, 0.8679, 0.7953], ["Ga", 0.6518, 0.3941, 0.6829], ["O", 0.2828, 0.2792, 0.7494], ["O", 0.8414, 0.664, 0.6497], ["Ga", 0.9955, 0.0412, 0.7185], ["O", 0.0035, 0.1651, 0.7494], ["Ga", 0.6118, 0.2244, 0.7675], ["Ga", 0.3187, 0.9763, 0.9408], ["O", 0.6675, 0.7717, 0.8728], ["O", 0.6727, 0.8623, 0.9606], ["Sc", 0.3256, 0.1458, 0.7252], ["O", 0.0256, 0.654, 0.7007], ["O", 0.1327, 0.8189, 0.6456], ["O", 0.1567, 0.3311, 0.6446], ["O", 0.1832, 0.318, 0.9603], ["Ga", 0.2507, 0.0456, 0.8251], ["O", 0.5921, 0.0286, 0.6893], ["O", 0.4524, 0.4497, 0.6472], ["O", 0.7049, 0.2922, 0.8466], ["Ga", 0.8345, 0.0021, 0.937], ["Ga", 0.1267, 0.1252, 0.7737], ["Sc", 0.4006, 0.4025, 0.7844], ["O", 0.3812, 0.4503, 0.8285], ["Ga", 0.768, 0.726, 0.6831], ["Ga", 0.059, 0.7045, 0.8005], ["O", 0.1127, 0.9989, 0.7439], ["Ga", 0.0016, 0.6525, 0.6626], ["O", 0.7188, 0.9243, 0.779], ["O", 0.5566, 0.969, 0.8566], ["Sc", 0.7412, 0.5739, 0.7793], ["Sc", 0.8463, 0.1526, 0.7814], ["Sc", 0.9998, 0.7665, 0.7364], ["O", 0.1637, 0.8322, 0.9621], ["Sc", 0.5038, 0.8291, 0.9351], ["Ga", 0.6773, 0.6823, 0.9082], ["O", 0.4888, 0.2552, 0.6995], ["O", 0.0022, 0.5178, 0.9613], ["O", 0.314, 0.8181, 0.9199], ["O", 0.6731, 0.152, 0.7974], ["O", 0.2844, 0.9903, 0.6956], ["O", 0.8074, 0.1503, 0.9584], ["Ga", 0.1535, 0.1656, 0.9359], ["O", 0.2104, 0.8262, 0.8628], ["Sc", 0.3207, 0.4896, 0.935]]}, "definitions": "The barrier for holes is the channel's valence edge less the insulator's, and that for electrons is the insulator's conduction edge less the channel's. By our own rule, the glass's valence edge passes over one filled level for every 20 anions, which in oxides usually puts it 0.2 to 0.7 eV under the highest, and with nitrogen can put it further. Its conduction edge passes over up to as many empty levels that are spread over fewer than ten atoms.", "run_times": ["r²SCAN and HSE06 on the channel's crystal (4 atoms): 11 s on 16 vCPUs (Intel Xeon).", "melt, quench and vibrations of the glass with PET-MAD, 6 runs (120 atoms): 2,672 to 3,173 s each on 4 vCPUs (AMD EPYC).", "r²SCAN relaxation of the glass in the DFT code, 6 runs (120 atoms): 121 to 399 s each on 16 vCPUs (AMD EPYC, Intel Xeon).", "levels of the glass in the DFT code, once with HSE06 and twice with dielectric-dependent PBE0, 6 runs (120 atoms): 369 to 924 s each on 16 vCPUs (AMD EPYC, Intel Xeon).", "melt and quench of the insulator on the channel with PET-MAD, 10 runs (302 atoms): 1,100 to 2,052 s each on 16 vCPUs (AMD EPYC, Intel Xeon).", "r²SCAN relaxation of the stack in the DFT code, 10 runs (392 atoms): 289 to 1,591 s each on 16 vCPUs (AMD EPYC, Intel Xeon)."]}